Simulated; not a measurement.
{"formula": "TmPaN2Se", "space_group": "I4mm", "property": "effective masses", "method": {"name": "r²SCAN without spin–orbit coupling or phonons, as the bare bands' conductivity masses, averaged over each edge's carriers at 300 K", "program": "Our DFT code and BoltzTraP2 26.3.1", "known_error": "We have no test on f bands, whose masses depend strongly on the functional."}, "notes": ["A carrier's mass is the harmonic mean over directions.", "The distance to the next band is the least at one k-point, among the states within 0.1 eV of the edge.", "Real 4f levels, which are left out, can lie within the gap, and then take the place of a band edge.", "Spin–orbit coupling splits a degenerate valence top, and can make the holes' density-of-states mass lighter.", "In reality an actinide's 5f bands are much changed by spin–orbit coupling and by correlation, which are left out, so the figures for any edge that is made of them are only a rough guide.", "Coordinates of k are in the reciprocal axes of the conventional cell.", "The remaining notes are on the crystal's structure and ground state.", "Few compounds of Pa have been made, so a missing competing phase is likelier than usual.", "Tm is calculated as trivalent, with its 4f electrons held in the core, so their moment and levels are left out. Its PAW file is pslibrary's, regenerated with an added f projector that was set by agreement with VASP.", "Tm's empty 4f level may really lie below the conduction band, and narrow the gap.", "The gap in r²SCAN is typically 20 to 30% too narrow, by our tests.", "With spin–orbit coupling a gap in r²SCAN is usually too narrow, so it needn't be nearer the real one than the gap without.", "The ground state's values with spin–orbit coupling are our DFT code's without it, plus the changes that VASP finds in r²SCAN, since our DFT code can't add it with our PAW files that hold 4f electrons in the core."], "caution": "The crystal's structure or ground state is in some doubt; see the notes after the results.", "values": {"electron_mass_mₑ": 1.6, "electron_masses_by_direction_mₑ": {"in the ab plane": 1.2, "along c": 3.2}, "electron_density_of_states_mass_mₑ": 1.5, "effective_density_of_conduction_states_at_300_K_per_cm3": 4.7e+19, "conduction_bottom_at": "zone-boundary point k = (0, 0, 1)", "distance_to_the_next_conduction_band_eV": 0.2, "hole_mass_mₑ": 0.68, "hole_masses_by_direction_mₑ": {"in the ab plane": 0.57, "along c": 1.1}, "hole_density_of_states_mass_mₑ": 1.7, "effective_density_of_valence_states_at_300_K_per_cm3": 5.5e+19, "valence_top_at": "Γ", "distance_to_the_next_valence_band_eV": 0.0}, "structure": {"cell": {"a": 3.866, "c": 12.031}, "sites": [["Tm", "2a", 0, 0, 0], ["Pa", "2a", 0, 0, 0.3222], ["N", "4b", 0, 0.5, 0.4045], ["Se", "2a", 0, 0, 0.6588]], "relaxed_in": "r²SCAN", "starting_structure": "a calculated one from the Alexandria database"}, "ground_state": {"method": "r²SCAN", "program": "our DFT code", "energy_above_hull_meV_per_atom": 1, "magnetic_order_without_4f_moments": "none"}, "notes_on_the_results": {"notes": ["Two bands meet at the valence top, to within 5 meV.", "The remaining notes are on the crystal's structure and ground state.", "The ground state's band edges weren't searched for again with spin–orbit coupling, so its gap with that may be too wide."]}, "run_times": {"this_property": ["Our DFT code, r²SCAN single point with band energies, 6 runs (5 atoms, 100 k-points): from 14 s (bands at 175 k-points) to 32 s (bands at 244 k-points) on 4 vCPUs (Intel Xeon), summing to 2.2 min.", "BoltzTraP2, band interpolation and Boltzmann transport (5 atoms, 6 bands, 688 irreducible k-points): 36 s on 4 vCPUs (AMD EPYC).", "Together these used 11 vCPU-minutes."]}}